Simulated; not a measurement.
{"formula": "Rb2AgPuBr6", "space_group": "P2_1/c", "property": "Bader charges", "method": {"name": "r²SCAN+U (U = 1 eV on Pu), with Bader's analysis of the density", "program": "our DFT code", "known_error": "In our tests on over 100 crystals, our DFT code's and VASP's mean charges of an element differed by 0.01 e in the median, and by about 0.3 e at most, in perchlorates, where our DFT code's match a calculation with all the electrons."}, "notes": ["A Bader charge is not an oxidation state: in a salt it's usually smaller, and in an alloy it also counts how the atoms share the space.", "Our own script averages the atoms' charges, and gives any maximum of the density on a bond between two like atoms of a non-metal or metalloid to those atoms.", "The values leave out spin–orbit coupling.", "The remaining notes are on the crystal's structure and ground state.", "r²SCAN+U can choose the wrong magnetic order, or give one to a crystal that really has none."], "caution": "The crystal's structure or ground state is in some doubt; see the notes after the results.", "values": {"mean_charges_e": {"Rb": 0.87, "Ag": 0.57, "Pu": 1.92, "Br": -0.7}, "mean_basin_volumes_Å3": {"Rb": 29.7, "Ag": 20.5, "Pu": 21.4, "Br": 40.8}}, "structure": {"cell": {"a": 7.732, "b": 8.104, "c": 13.518, "beta": 124.3}, "sites": [["Rb", "4e", 0.2262, 0.0695, 0.749], ["Ag", "2a", 0, 0, 0], ["Pu", "2d", 0.5, 0, 0.5], ["Br", "4e", 0.1565, 0.1989, 0.458], ["Br", "4e", 0.2651, 0.703, 0.4609], ["Br", "4e", 0.3273, 0.0124, 0.247]], "relaxed_in": "r²SCAN+U (U = 1 eV on Pu)", "starting_structure": "a calculated one from the Alexandria database"}, "ground_state": {"method": "r²SCAN+U", "program": "our DFT code", "energy_above_hull_meV_per_atom": 17, "magnetic_order": "ferromagnetic", "kind_of_order_is_decided_in_this_method": false}, "notes_on_the_results": {"notes": ["The remaining notes are on the crystal's structure and ground state.", "The ground state's moments on plutonium are the spins alone, without the orbital moments that spin–orbit coupling brings. The real moments on plutonium, and their order, may be quite different, or they may vanish.", "The magnetic order is undecided, since the lowest states are too close to rank with confidence. The spins lie 7.7 Å or more apart and hardly couple, so they would be paramagnetic at all but the lowest temperatures.", "The gap depends on the order: in r²SCAN+U and on the same k-points, another state, with opposed spins and no net moment, has a gap that is 0.09 eV wider."]}, "run_times": {"this_property": ["Our DFT code, r²SCAN+U single point with Bader charges (20 atoms, 64 k-points, spin-polarised): 48 s on 16 vCPUs (AMD EPYC)."]}}